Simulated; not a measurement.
{"material": "amorphous Cu₇₅Y₂₅", "nominal_atomic_percent": {"Cu": 75.0, "Y": 25.0}, "how_its_cells_were_made": "The learned potential PET-MAD-S 1.6 cooled 6 melts of about 100 atoms (starting temperature 1600 to 1700 K) at 12 to 13 K/ps, with its pressure corrected to DFT's, to 45% of their starting temperature, and then to 300 K in a few ps. VASP, in r²SCAN at one k-point, without spin, then relaxed each glass's atoms and volume at 0 K. So fast a quench leaves more disorder than a real glass has, and the composition may really crystallise or unmix.", "cell": "Number 1 of 6. One cell's values scatter about the glass's.", "atoms_in_the_cell": {"Cu": 75, "Y": 25}, "structure": {"method": "A learned potential's quench, relaxed in r²SCAN by VASP.", "cubic_cell_side_angstrom": 11.75, "positions_angstrom": {"Cu": [[2.4, 2.78, 7.05], [8.22, 3.03, 5.13], [2.48, 4.61, 1.4], [4.29, 2.26, 8.62], [4.11, 0.32, 11.46], [4.45, 11.3, 9.22], [9.48, 6.22, 10.06], [6.72, 3.81, 8.14], [7.96, 2.48, 0.94], [1.15, 3.25, 11.39], [0.63, 1.56, 3.94], [7.56, 0.66, 5.16], [11.4, 10.3, 8.81], [0.23, 3.36, 2.12], [10.86, 8.08, 10.94], [7.12, 5.11, 6.14], [0.04, 2.79, 6.12], [0.26, 2.75, 8.6], [3.54, 0.4, 7.06], [10.23, 0.89, 8.59], [6.54, 9.74, 9.38], [5.37, 11.31, 5.31], [3.76, 5.83, 11.41], [1.16, 9.32, 10.53], [8.25, 8.43, 3.4], [1.47, 6.84, 2.84], [6.35, 7.17, 4.79], [9.94, 7.47, 1.81], [4.79, 1.04, 3.48], [5.32, 4.58, 9.87], [1.46, 6.76, 5.97], [11.3, 11.23, 4.6], [9.23, 8.94, 9.29], [8.29, 0.14, 0.55], [2.92, 1.79, 4.93], [2.24, 10.1, 8.54], [0.17, 1.34, 0.87], [4.59, 6.84, 9.15], [4.26, 10.87, 1.79], [6.05, 6.7, 11.32], [4.89, 9.13, 3.86], [3.89, 2.85, 11.11], [6.9, 6.88, 2.05], [8.94, 7.89, 5.9], [9.64, 3.95, 1.81], [5.52, 8.75, 1.42], [9.11, 10.37, 4.62], [11.23, 5.57, 3.1], [2.17, 7.32, 0.6], [10.53, 3.54, 4.28], [8.52, 5.74, 0.56], [0.35, 11.14, 2.37], [2.83, 8.04, 4.65], [10.94, 5.82, 5.54], [4.22, 3.49, 3.39], [10.77, 9.78, 6.5], [1.45, 9.21, 6.44], [0.78, 4.82, 7.16], [1.45, 6.95, 10.13], [0.33, 8.83, 1.27], [11.54, 4.96, 9.51], [6.92, 9.4, 5.27], [6.17, 10.79, 11.61], [6.06, 4.78, 4.02], [8.03, 1.71, 7.57], [7.75, 4.5, 10.36], [9.87, 1.24, 5.89], [9.77, 10.02, 2.18], [6.0, 0.3, 7.61], [2.75, 8.97, 2.23], [6.84, 2.39, 3.21], [2.54, 7.56, 8.06], [1.98, 10.8, 0.63], [8.43, 11.3, 9.96], [5.71, 1.31, 1.21]], "Y": [[11.63, 5.71, 0.42], [5.46, 2.51, 5.93], [8.36, 10.65, 7.28], [0.72, 0.33, 6.9], [9.72, 1.22, 2.91], [1.85, 0.8, 10.0], [2.57, 4.53, 9.23], [4.59, 9.31, 7.07], [2.62, 10.89, 4.25], [1.7, 4.31, 4.4], [4.28, 5.79, 6.38], [8.64, 5.65, 3.82], [2.73, 1.76, 1.75], [4.21, 6.53, 2.73], [11.26, 7.43, 8.01], [9.58, 4.07, 7.45], [5.89, 4.22, 1.0], [3.94, 8.99, 10.87], [10.02, 2.69, 10.78], [7.28, 6.91, 8.39], [10.76, 10.94, 11.45], [8.07, 8.63, 0.04], [6.89, 10.93, 2.79], [6.54, 1.66, 10.19], [11.38, 8.41, 4.14]]}}, "density": {"method": "The volume that VASP's r²SCAN gave after the learned potential's quench.", "known_error": "Against 31 measured amorphous metals it was 3% high on average, and its root-mean-square error in a change was 9%.", "g_per_cm3": 7.15}, "resistivity": {"method": "Calculated by the Kubo–Greenwood formula, in r²SCAN without spin, by our plane-wave PAW DFT code, at 500 eV on a shifted 3×3×3 mesh. The formula's delta function is broadened to a half-width of 0.1 eV at 1/e of its height. The conductivity is averaged over the axes. The structure is VASP's relaxed one, with no thermal motion, so the temperature enters only by the Fermi function. Spin–orbit coupling, localisation beyond the cell, and a real sample's impurities, voids and surfaces are left out.", "known_error": "It narrowly missed our bar on 93 measured amorphous metals with under 40% of Mn, Fe and Co. It was about 10% low on average, and the root-mean-square error of the logarithm was 26% (32% among films), against 53% for one constant. By a split made afterwards, the 71 that are based on transition metals give 21% against 28%, with 83% of clearly different pairs in the right order, where our bar is 85%. All ten that measure over 300 µΩ cm came out at 0.4 to 0.7 of that. Only one of the 93 held nitrogen, and none was a boride or phosphide of an early transition metal.", "cautions": ["Some of these results are doubtful; see the notes after them."], "at_300_k_microohm_cm": 117.0, "at_other_broadenings_microohm_cm": {"0.05 eV": 137.0, "0.2 eV": 113.0, "0.4 eV": 122.0}, "notes_on_the_results": {"cautions": ["In this cell, the program found no broadening at which the conductivity is level at 300 K.", "Among the checked alloys that were calculated at 100 to 200 µΩ cm, one constant did as well as this method (22%), so a small difference from another such alloy may not be real."]}}, "density_of_states": {"method": "Our sums over the same levels, in r²SCAN without spin, by our plane-wave PAW DFT code, each broadened by exp(−x²/s²) with s = 0.15 eV, and counting both spins.", "known_error": "It wasn't checked against measurements. A measured Sommerfeld coefficient is larger than the bare one, by the electrons' coupling to vibrations and spins.", "at_the_fermi_level_per_ev_and_atom": 0.49}, "run_times": ["r²SCAN ground state and Kubo–Greenwood sums in our DFT code (100 atoms): 415 s on 16 vCPUs (AMD EPYC)."]}